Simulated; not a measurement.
{"formula": "CaLaSn2", "space_group": "Amm2", "property": "Mössbauer parameters", "of": {"nucleus": "119Sn"}, "method": {"name": "r²SCAN", "program": "dft", "known_error": "In our tests its isomer shifts missed 27 measured ones by 0.12 mm/s on average, and its splittings were typically a quarter off, and too large for tin(II)."}, "notes": ["The parameters are for atoms at rest. Velocities are for the γ ray of 23.87 keV. The splitting has the sign of eQVzz, for the excited level's tabulated quadrupole moment Q of −132 mb (Stone, IAEA, INDC(NDS)-0833, 2021). A site's number counts its element's sites in the structure's order.", "The isomer shift is against CaSnO₃ or SnO₂, from the density at the nucleus by a straight line that is fitted to the measured shifts of 27 sites. How well it ranks similar crystals hasn't been tested.", "Spin–orbit coupling is left out, which can move the gradients at and beside Sn. In our tests it moved some heavy elements' by next to nothing, and Bi's in Bi₂Se₃ by over half."], "values": {"sites": {"Sn1": {"isomer_shift_mm_per_s": 1.97, "quadrupole_splitting_mm_per_s": 1.32, "Vzz_1e21_V_per_m2": -16.0, "asymmetry": 0.01, "Vzz_axis": "along b"}, "Sn2": {"isomer_shift_mm_per_s": 1.98, "quadrupole_splitting_mm_per_s": 1.5, "Vzz_1e21_V_per_m2": -17.3, "asymmetry": 0.56, "Vzz_axis": "along b"}}, "mean_isomer_shift_mm_per_s": 1.98}, "structure": {"cell": {"a": 4.389, "b": 4.831, "c": 11.79}, "sites": [["Ca", "2a", 0, 0, 0], ["La", "2b", 0.5, 0, 0.2705], ["Sn", "2a", 0, 0, 0.7196], ["Sn", "2b", 0.5, 0, 0.5488]], "relaxed_in": "r²SCAN", "starting_structure": "a calculated one from the Alexandria database"}, "ground_state": {"method": "r²SCAN", "program": "dft", "energy_above_hull_meV_per_atom": 32, "magnetic_order": "none"}, "notes_on_the_results": {"notes": ["By Löwdin's projections, Sn1's valence shell holds 1.39 s and 3.01 p electrons, of which the p orbital along the axis of Vzz holds 1.14 electrons, and the two across it 0.93 each on average; Sn2's valence shell holds 1.42 s and 3.07 p electrons, of which the p orbital along the axis of Vzz holds 1.22 electrons, and the two across it 0.92 each on average. These counts move charge from anions to cations, so they compare only between sites with like neighbours, and to about 0.03 electron. In our tests such counts followed large changes of a gradient, but not always those of about 10%. In a few test crystals an s electron was worth about +3.6 mm/s of shift, and a p electron −0.4."]}, "run_times": {"this_property": ["r²SCAN single point with electric field gradients, 2 runs (4 atoms): 22 s (3,234 k-points) and 57 s (8,064 k-points) on 16 vCPUs (AMD EPYC).", "r²SCAN single point (4 atoms, 1,760 k-points): 62 s on 4 vCPUs (AMD EPYC).", "Together these used 25 vCPU-minutes."]}}